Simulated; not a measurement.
{"series": "Selective deposition: GeH₄ [germane], with no inhibitor, on two surfaces. The first is each member in turn, and the second is amorphous SiO₂ with 4.1 OH per nm²", "what_changes": "the first surface", "about": "These values are gathered from the members' own records, and the series may have further members that aren't given here. A pair of members is compared in the methods that have both. The methods disagree on it if two put it in opposite orders, each by more than any stated margin, and it's otherwise too close to tell if one is within that margin. Signs are counted likewise. A percentage is null where the mean size is within the margin. Agreement between methods doesn't show that they're right.", "quantities": [{"quantity": "log₁₀ of the precursor's uptake on the first surface over that on the second, at 250 °C", "methods_and_checks": ["Plane-wave PAW DFT, on periodic slabs. Learned potentials quenched any glass and proposed the poses and paths, and r²SCAN+rVV10 refined the lowest, so it gives the structures, bond lengths and charges. The other functionals' energies are single points on those structures, with hybrids only where the slab has a gap. A lower pose or path may exist, and only a few sorts of first reaction were searched. Rates are by transition-state theory, with the precursor at 10 Pa, and some vibrations only estimated. They can't exceed the collisions, so methods that reach that limit agree whatever their barriers. The precursor's uptake is how often an empty site gains it for at least a second. Where the bound molecule stays that long, every collision is assumed to count, less any that a calculated saddle before that state turns back. Otherwise it's the collisions times the chance of its likeliest reaction that leaves its central atom there. It has a range where a product can fall back or carry that atom off, or where the whole molecule, if it ignored its neighbours, would fill most sites but leaves within a second, as the further step that uses that state up takes a second or no time. Where r²SCAN+rVV10 has a by-product leave within that second, its calculated exit is the further step, and gives no range. A method that gives a member such a range has no value for it, so the tallies leave it out, and can overstate the agreement. An H that splits off on a metal is assumed not to return. rev-vdW-DF2 and optB88-vdW are close kin, so their agreement shows little. A star marks what is bound to the surface, and ·H a molecule or ligand that has taken up a hydrogen. This method's transition states missed our check against measurements: r²SCAN+rVV10 put 18 of 19, mostly of small molecules on silicon and metals, lower against the gas than experiments do, and was off by 0.38 eV on average (76% of their mean size, or 3.7 decades in a rate at 250 °C), and rev-vdW-DF2 by 0.30 eV (59%). A second check judged r²SCAN+rVV10's mean errors by pass marks that we fixed beforehand. Its measurements are mostly of small molecules, and its desorptions mostly of weakly bound ones, near 200 K. The 55 free-energy barriers to desorption from metals were 22% off, mostly too high, which passes, but is no better than guessing one value for all (rev-vdW-DF2 was 30% off, mostly too low, and misses). Without Au and Ag r²SCAN+rVV10's error is 32%, which would miss. The 31 on bare oxides and graphite were 18% off, which passes (rev-vdW-DF2 was 29% off, and misses). The 20 prefactors of desorption were 1.5 decades off, mostly too high, which only just passes, but is no better than guessing one value for all. The 16 free-energy barriers to a first reaction on metals were 26% off, mostly too low, which misses (rev-vdW-DF2 was 26% off, mostly too low, and misses). The 14 free-energy barriers to a layer's decomposition on metals were 51% off, mostly too high, which misses, and is no better than guessing one value for all (rev-vdW-DF2 was 50% off, and misses). The worst was four times too high, in a perfect layer that left its fragments no free site, and 3 more layers gave no value. The 10 chances that a precursor reacts at a collision were 4.2 decades off, too high in 8, which misses, and is no better than guessing one value for all (rev-vdW-DF2 was 4.0 decades off, too high in 8, and misses). About half of those references are our estimates from the dose that saturates a face, whereas the calculation is for its best site. The 12 chances that H₂ or CH₄ reacts at a collision with a metal were 1.6 decades off, too high in 12, which passes (rev-vdW-DF2 was 1.0 decades off, too high in 10, and passes). The 43 full layers' densities were 27% off, which misses. On metals the outcome was right for 42 of 43 molecules that react on heating, and 18 of 27 that leave whole, which misses. Another 5 of its slowest cases hadn't ended. No rate was checked for a precursor of Mo, Ru or Hf, on a native oxide, or for any precursor on a layer. Such calculations failed our test of whether they predict a measured selectivity. A kinetic rule, which we fixed beforehand, turned their energies into a call of growth on one surface, on the other, or with no selectivity. It was right for 22 of 50 published cases (44%), where always saying “no selectivity” is right for 25. Of the 25 selective cases it got 6 and had 3 backwards, and it called 9 of the other 25 selective. Where all the functionals agreed it was right for 19 of 38. On 24 further cases it got 11, as does that same guess. This tests the slabs, the energies and that rule together, and says nothing of any one energy's accuracy. The simpler comparisons of rates that are given here weren't tested themselves, and neither they nor the methods' agreement should be read as a forecast of whether or where a film grows. Each surface is one small, ideal patch, which is taken to stay as it is. A rate is that of the most reactive site that was found, however scarce, so a face with few such sites can seem as reactive as one with many. Steps, grain boundaries, dirt, later reactions, the precursor's decomposition in the gas and the growth of nuclei are left out, so a ratio of first steps' rates isn't a film's selectivity."], "members": [{"member": "Ge(100)-(2×1), with one H on each dimer atom", "note": "By r²SCAN+rVV10, on H-terminated Ge the precursor is taken up by reacting (Ge–H* + GeH₄ → Ge–GeH₃* + H₂), at under 10^-10 s⁻¹. On H-terminated Ge every H is taken to stay, but some may leave as H₂ at this temperature, and the uptake at the freed atoms, which is left out, could be far faster and so overturn any lead of the other face's. On SiO₂ the precursor is taken up by reacting (O–H* + GeH₄ → O–GeH₃* + H₂), at under 10^-10 s⁻¹. Its calculated uptake is at least tenfold faster on SiO₂ by r²SCAN+rVV10 and ωB97M-V, but within tenfold on the two by rev-vdW-DF2, optB88-vdW and HSE06-D3(BJ). It's under 10^-4 s⁻¹ on both by all 5 methods. Our H-terminated Ge(100) is taken to keep all its H, but a dimer's loss of H₂ costs only 1.3 eV on average in r²SCAN+rVV10. So a hot face has some bare dimers, whose reactions are left out, and can outweigh those that are given.", "r²SCAN+rVV10": -1.4, "rev-vdW-DF2": 0.1, "optB88-vdW": -0.2, "HSE06-D3(BJ)": -0.4, "ωB97M-V": -4.7}, {"member": "Si(100)-(2×1), with one Cl on each dimer atom", "note": "By r²SCAN+rVV10, on Cl-terminated Si the precursor is taken up by reacting (GeH₄ → GeH₃* + H*, opening one of the face's Si–Si bonds), at under 10^-10 s⁻¹. On Cl-terminated Si the top is approximate, so the rate is rough. On SiO₂ the precursor is taken up by reacting (O–H* + GeH₄ → O–GeH₃* + H₂), at under 10^-10 s⁻¹. Its calculated uptake is left undecided between the two by r²SCAN+rVV10, rev-vdW-DF2, HSE06-D3(BJ) and ωB97M-V, but at least tenfold faster on SiO₂ by optB88-vdW. It's under 10^-4 s⁻¹ on both by all 5 methods. Its reaction on Cl-terminated Si has these doubts. Its top is the highest structure on the lowest way through all that DFT's search calculated, and may be no true saddle."}, {"member": "Si(110), with one H on each top Si atom", "note": "By r²SCAN+rVV10, on H-terminated Si(110) the precursor is taken up by reacting (Si–H* + GeH₄ → Si–GeH₃* + H₂), at under 10^-10 s⁻¹. On H-terminated Si(110) part of that reaction's way has no calculated top, so the rate may be too high. On SiO₂ the precursor is taken up by reacting (O–H* + GeH₄ → O–GeH₃* + H₂), at under 10^-10 s⁻¹. Its calculated uptake is at least tenfold faster on SiO₂ by all 5 methods. It's under 10^-4 s⁻¹ on both by all 5 methods. Its reaction on H-terminated Si(110) has these doubts. Its path stops while the new Ge–Si bond is still long, and the product that is given is the finished one. No barrier between the two was searched for, so the rate is an upper limit.", "r²SCAN+rVV10": -7.0, "optB88-vdW": -6.7, "HSE06-D3(BJ)": -6.1, "ωB97M-V": -10.2}, {"member": "Si₀.₅Ge₀.₅(100)-(2×1), with one Cl on each dimer atom", "note": "By r²SCAN+rVV10, on Cl-terminated SiGe the precursor is taken up by reacting (GeH₄ → GeH₃* + H*), at under 10^-10 s⁻¹. On SiO₂ the precursor is taken up by reacting (O–H* + GeH₄ → O–GeH₃* + H₂), at under 10^-10 s⁻¹. Its calculated uptake is left undecided between the two by all 4 methods. It's under 10^-4 s⁻¹ on both by all 4 methods."}, {"member": "Si₀.₅Ge₀.₅(100)-(2×1), with one H on each dimer atom", "note": "By r²SCAN+rVV10, on H-terminated SiGe the precursor is taken up by reacting (Ge–H* + GeH₄ → Ge–GeH₃* + H₂), at under 10^-10 s⁻¹. On H-terminated SiGe every H is taken to stay, but some may leave as H₂ at this temperature, and the uptake at the freed atoms, which is left out, could be far faster and so overturn any lead of the other face's. On SiO₂ the precursor is taken up by reacting (O–H* + GeH₄ → O–GeH₃* + H₂), at under 10^-10 s⁻¹. Its calculated uptake is at least tenfold faster on SiO₂ by all 5 methods. It's under 10^-4 s⁻¹ on both by all 5 methods. Our H-terminated SiGe(100) is taken to keep all its H, but a dimer's loss of H₂ costs only 1.7 eV on average in r²SCAN+rVV10. So a hot face has some bare dimers, whose reactions are left out, and can outweigh those that are given.", "r²SCAN+rVV10": -3.3, "rev-vdW-DF2": -1.9, "optB88-vdW": -2.5, "HSE06-D3(BJ)": -1.9, "ωB97M-V": -5.6}, {"member": "bare Ge(100), with buckled dimers (p(2×2))", "note": "By r²SCAN+rVV10, on bare Ge the precursor is taken up by reacting (GeH₄ → GeH₃* + H*), at about 10^0 s⁻¹. On bare Ge that reaction may have an easier way than the one that is given, so the rate may be too low. On SiO₂ the precursor is taken up by reacting (O–H* + GeH₄ → O–GeH₃* + H₂), at under 10^-10 s⁻¹. Its calculated uptake is at least tenfold faster on bare Ge by all 4 methods. Its binding on bare Ge has these doubts. Scissions were searched for within a row of dimers. One across the trough between two rows is given only if a pose fell that way, and its top might be lower, as one molecule's was by 0.25 eV. Its reaction on bare Ge has these doubts. Another proposed path, which might be lower, came to nothing in DFT. ", "r²SCAN+rVV10": 12.0, "rev-vdW-DF2": 10.4, "optB88-vdW": 9.7, "HSE06-D3(BJ)": 12.2}, {"member": "bare Si(100), with buckled dimers (p(2×2))", "note": "By r²SCAN+rVV10, on bare Si the precursor is taken up by reacting (GeH₄ → GeH₃* + H* (one of its paths)), at about 10^3 s⁻¹. On bare Si a reaction whose path wasn't found could be faster. On SiO₂ the precursor is taken up by reacting (O–H* + GeH₄ → O–GeH₃* + H₂), at under 10^-10 s⁻¹. Its calculated uptake is at least tenfold faster on bare Si by all 4 methods. Its binding on bare Si has these doubts. Scissions were searched for within a row of dimers. One across the trough between two rows is given only if a pose fell that way, and its top might be lower, as one molecule's was by 0.25 eV.", "r²SCAN+rVV10": 15.0, "rev-vdW-DF2": 13.4, "optB88-vdW": 12.7, "HSE06-D3(BJ)": 16.0}, {"member": "bare Si₀.₅Ge₀.₅(100), with buckled dimers (p(2×2))", "note": "By r²SCAN+rVV10, on bare SiGe the precursor is taken up by reacting (GeH₄ → GeH₃* + H*), at about 10^2 s⁻¹. On bare SiGe that reaction may have an easier way than the one that is given, so the rate may be too low. On SiO₂ the precursor is taken up by reacting (O–H* + GeH₄ → O–GeH₃* + H₂), at under 10^-10 s⁻¹. Its calculated uptake is at least tenfold faster on bare SiGe by all 4 methods. Its binding on bare SiGe has these doubts. Scissions were searched for within a row of dimers. One across the trough between two rows is given only if a pose fell that way, and its top might be lower, as one molecule's was by 0.25 eV. Its reaction on bare SiGe has these doubts. ", "r²SCAN+rVV10": 14.4, "rev-vdW-DF2": 12.9, "optB88-vdW": 12.4, "HSE06-D3(BJ)": 14.9}]}, {"quantity": "the precursor's binding energy on the first clean surface less that on the second, in eV, which is negative where the first binds it more strongly", "methods_and_checks": ["Plane-wave PAW DFT, on periodic slabs. Learned potentials quenched any glass and proposed the poses and paths, and r²SCAN+rVV10 refined the lowest, so it gives the structures, bond lengths and charges. The other functionals' energies are single points on those structures, with hybrids only where the slab has a gap. A lower pose or path may exist, and only a few sorts of first reaction were searched. This method's transition states missed our check against measurements: r²SCAN+rVV10 put 18 of 19, mostly of small molecules on silicon and metals, lower against the gas than experiments do, and was off by 0.38 eV on average (76% of their mean size, or 3.7 decades in a rate at 250 °C), and rev-vdW-DF2 by 0.30 eV (59%). A second check judged r²SCAN+rVV10's mean errors by pass marks that we fixed beforehand. Its measurements are mostly of small molecules, and its desorptions mostly of weakly bound ones, near 200 K. The 55 free-energy barriers to desorption from metals were 22% off, mostly too high, which passes, but is no better than guessing one value for all (rev-vdW-DF2 was 30% off, mostly too low, and misses). Without Au and Ag r²SCAN+rVV10's error is 32%, which would miss. The 31 on bare oxides and graphite were 18% off, which passes (rev-vdW-DF2 was 29% off, and misses). The 20 prefactors of desorption were 1.5 decades off, mostly too high, which only just passes, but is no better than guessing one value for all. The 16 free-energy barriers to a first reaction on metals were 26% off, mostly too low, which misses (rev-vdW-DF2 was 26% off, mostly too low, and misses). The 14 free-energy barriers to a layer's decomposition on metals were 51% off, mostly too high, which misses, and is no better than guessing one value for all (rev-vdW-DF2 was 50% off, and misses). The worst was four times too high, in a perfect layer that left its fragments no free site, and 3 more layers gave no value. The 10 chances that a precursor reacts at a collision were 4.2 decades off, too high in 8, which misses, and is no better than guessing one value for all (rev-vdW-DF2 was 4.0 decades off, too high in 8, and misses). About half of those references are our estimates from the dose that saturates a face, whereas the calculation is for its best site. The 12 chances that H₂ or CH₄ reacts at a collision with a metal were 1.6 decades off, too high in 12, which passes (rev-vdW-DF2 was 1.0 decades off, too high in 10, and passes). The 43 full layers' densities were 27% off, which misses. On metals the outcome was right for 42 of 43 molecules that react on heating, and 18 of 27 that leave whole, which misses. Another 5 of its slowest cases hadn't ended. No rate was checked for a precursor of Mo, Ru or Hf, on a native oxide, or for any precursor on a layer. These are calculated steps on ideal slabs, and no forecast of whether or where a film grows, even where the methods agree. A rule that we built on such steps called 22 of 50 published cases of selective deposition rightly (44%), where always saying “no selectivity” gets 25."], "members": [{"member": "Ge(100)-(2×1), with one H on each dimer atom", "note": "Our H-terminated Ge(100) is taken to keep all its H, but a dimer's loss of H₂ costs only 1.3 eV on average in r²SCAN+rVV10. So a hot face has some bare dimers, whose reactions are left out, and can outweigh those that are given.", "r²SCAN+rVV10": 0.11, "rev-vdW-DF2": 0.1, "optB88-vdW": 0.16, "HSE06-D3(BJ)": 0.09, "ωB97M-V": 0.08}, {"member": "Si(100)-(2×1), with one Cl on each dimer atom", "r²SCAN+rVV10": 0.18, "rev-vdW-DF2": 0.16, "optB88-vdW": 0.23, "HSE06-D3(BJ)": 0.23, "ωB97M-V": 0.2}, {"member": "Si(110), with one H on each top Si atom", "r²SCAN+rVV10": 0.17, "rev-vdW-DF2": 0.14, "optB88-vdW": 0.21, "HSE06-D3(BJ)": 0.19, "ωB97M-V": 0.17}, {"member": "Si₀.₅Ge₀.₅(100)-(2×1), with one Cl on each dimer atom", "r²SCAN+rVV10": 0.18, "rev-vdW-DF2": 0.16, "optB88-vdW": 0.23, "HSE06-D3(BJ)": 0.22, "ωB97M-V": 0.2}, {"member": "Si₀.₅Ge₀.₅(100)-(2×1), with one H on each dimer atom", "note": "Our H-terminated SiGe(100) is taken to keep all its H, but a dimer's loss of H₂ costs only 1.7 eV on average in r²SCAN+rVV10. So a hot face has some bare dimers, whose reactions are left out, and can outweigh those that are given.", "r²SCAN+rVV10": 0.11, "rev-vdW-DF2": 0.09, "optB88-vdW": 0.15, "HSE06-D3(BJ)": 0.09, "ωB97M-V": 0.08}, {"member": "bare Ge(100), with buckled dimers (p(2×2))", "note": "Its binding on bare Ge has these doubts. Scissions were searched for within a row of dimers. One across the trough between two rows is given only if a pose fell that way, and its top might be lower, as one molecule's was by 0.25 eV.", "r²SCAN+rVV10": -0.08, "rev-vdW-DF2": 0.0, "optB88-vdW": 0.07, "HSE06-D3(BJ)": -0.1}, {"member": "bare Si(100), with buckled dimers (p(2×2))", "note": "Its binding on bare Si has these doubts. Scissions were searched for within a row of dimers. One across the trough between two rows is given only if a pose fell that way, and its top might be lower, as one molecule's was by 0.25 eV.", "r²SCAN+rVV10": -0.16, "rev-vdW-DF2": -0.13, "optB88-vdW": -0.05, "HSE06-D3(BJ)": -0.19}, {"member": "bare Si₀.₅Ge₀.₅(100), with buckled dimers (p(2×2))", "note": "Its binding on bare SiGe has these doubts. Scissions were searched for within a row of dimers. One across the trough between two rows is given only if a pose fell that way, and its top might be lower, as one molecule's was by 0.25 eV.", "r²SCAN+rVV10": -0.17, "rev-vdW-DF2": -0.08, "optB88-vdW": -0.01, "HSE06-D3(BJ)": -0.19}]}]}